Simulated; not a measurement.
{"formula": "Ni5Pt2", "space_group": "C2/m", "property": "band gap", "method": {"name": "HSE06, without phonons or spin–orbit coupling", "program": "dft", "known_error": "In our tests HSE06 closed several narrow gaps, of up to 0.3 eV, and an optical one of 0.75 eV. A zero can also be false where the real crystal has a lower symmetry."}, "notes": ["The remaining notes are on the crystal's structure and ground state.", "r²SCAN can give a metal moments that are too large, or that the real one lacks, and can choose the wrong order."], "values": {"band_gap_eV": 0.0}, "structure": {"cell": {"a": 8.062, "b": 3.677, "c": 5.762, "beta": 98.7}, "sites": [["Ni", "2a", 0, 0, 0], ["Ni", "4i", 0.1366, 0, 0.4285], ["Ni", "4i", 0.4279, 0, 0.298], ["Pt", "4i", 0.2893, 0, 0.8452]], "relaxed_in": "r²SCAN", "starting_structure": "a calculated one from the Alexandria database"}, "ground_state": {"method": "r²SCAN", "program": "dft", "energy_above_hull_meV_per_atom": 17, "band_gap_eV": 0.0, "band_gap_with_spin_orbit_eV": 0.0, "magnetic_order": "ferromagnetic"}, "notes_on_the_results": {"notes": ["Neither spin has a gap at the Fermi level in HSE06."]}, "run_times": {"this_property": ["HSE06 single point with band energies (7 atoms, 240 k-points, bands at 15 k-points, spin-polarised): 12 min on 16 vCPUs (AMD EPYC).", "HSE06 single point (7 atoms, 240 k-points, spin-polarised): 8.6 min on 16 vCPUs (AMD EPYC).", "Together these used 5.6 vCPU-hours."]}}